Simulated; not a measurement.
{"series": "Ions by the loss of L from Rh(EtCp)L (L neutral), in the gas", "what_changes": "the ligand L", "about": "These values are gathered from the members' own records, and the series may have further members that aren't given here. A pair of members is compared in the methods that have both. The methods disagree on it if two put it in opposite orders, each by more than any stated margin, and it's otherwise too close to tell if one is within that margin. Signs are counted likewise. A percentage is null where the mean size is within the margin. Agreement between methods doesn't show that they're right.", "quantities": [{"quantity": "the threshold at 0 K of dissociative ionisation, in eV", "methods_and_checks": ["A threshold is the least energy that an electron has to bring for the parts at rest, with no barrier or resonance calculated, and a negative one means that the step gives out energy. Single points in PySCF, in a triple-zeta basis with diffuse functions (quadruple zeta for CCSD(T)), on ωB97X-D3(BJ) structures, with a shared spin–orbit shift and, unless the value is vertical, zero-point energy. A member may never have been made. Each ion has the lowest form that any start reached. Other isomers weren't searched for, and may lie lower. The check that follows covers only the members that are marked as within it. On 16 measured thresholds of dissociative ionisation (of halomethanes, three hydrides and three carbonyls), ωB97M-V is off by a mean of 0.25 eV (2.1%), which passes the limit of 3% that was set beforehand, as do its trends."], "members": [{"member": "e⁻ + Rh(EtCp)(cod) → Rh(EtCp)⁺ + cod + 2 e⁻ (L = cod, 1,5-cyclooctadiene)", "ωB97M-V": 9.75, "PBE0-D3(BJ)": 9.94, "r²SCAN-D4": 10.14, "B2GP-PLYP-D3(BJ)": 10.42}, {"member": "e⁻ + Rh(EtCp)(C2H4) → Rh(EtCp)⁺ + C2H4 + 2 e⁻ (L = C2H4, ethylene)", "ωB97M-V": 8.04, "PBE0-D3(BJ)": 8.19, "r²SCAN-D4": 8.33, "B2GP-PLYP-D3(BJ)": 8.4}, {"member": "e⁻ + Rh(EtCp)(CO) → Rh(EtCp)⁺ + CO + 2 e⁻ (L = CO, carbonyl)", "note": "The triplet of Rh(EtCp)(CO) lies too close to its singlet to be sure of its spin.", "ωB97M-V": 8.07, "PBE0-D3(BJ)": 8.36, "r²SCAN-D4": 8.6, "B2GP-PLYP-D3(BJ)": 8.55}], "agreement": {"margin": 0.05, "all methods": {"on_each_member's_sign": {"agree": 3, "disagree": 0}, "on_each_pair's_order": {"agree": 2, "disagree": 0, "too_close_to_tell": 1}}, "PBE0-D3(BJ) against ωB97M-V": {"on_each_member's_sign": {"agree": 3, "disagree": 0}, "on_each_pair's_order": {"agree": 2, "disagree": 0, "too_close_to_tell": 1}, "mean_difference": 0.21, "mean_absolute_difference_as_percent_of_the_mean_size": 2.4, "mean_absolute_difference_in_changes_between_members_as_percent_of_their_mean_size": 8.2}, "r²SCAN-D4 against ωB97M-V": {"on_each_member's_sign": {"agree": 3, "disagree": 0}, "on_each_pair's_order": {"agree": 2, "disagree": 0, "too_close_to_tell": 1}, "mean_difference": 0.403, "mean_absolute_difference_as_percent_of_the_mean_size": 4.7, "mean_absolute_difference_in_changes_between_members_as_percent_of_their_mean_size": 14.0}, "B2GP-PLYP-D3(BJ) against ωB97M-V": {"on_each_member's_sign": {"agree": 3, "disagree": 0}, "on_each_pair's_order": {"agree": 2, "disagree": 0, "too_close_to_tell": 1}, "mean_difference": 0.503, "mean_absolute_difference_as_percent_of_the_mean_size": 5.8, "mean_absolute_difference_in_changes_between_members_as_percent_of_their_mean_size": 18.1}}}, {"quantity": "the threshold at 0 K of dissociative attachment, with the electron on what remains, in eV", "methods_and_checks": ["A threshold is the least energy that an electron has to bring for the parts at rest, with no barrier or resonance calculated, and a negative one means that the step gives out energy. Single points in PySCF, in a triple-zeta basis with diffuse functions (quadruple zeta for CCSD(T)), on ωB97X-D3(BJ) structures, with a shared spin–orbit shift and, unless the value is vertical, zero-point energy. A member may never have been made. Each ion has the lowest form that any start reached. Other isomers weren't searched for, and may lie lower. Thresholds of attachment aren't checked against measurements."], "members": [{"member": "e⁻ + Rh(EtCp)(cod) → Rh(EtCp)⁻ + cod (L = cod, 1,5-cyclooctadiene)", "ωB97M-V": 2.95, "PBE0-D3(BJ)": 3.06, "r²SCAN-D4": 3.18, "B2GP-PLYP-D3(BJ)": 3.66}, {"member": "e⁻ + Rh(EtCp)(C2H4) → Rh(EtCp)⁻ + C2H4 (L = C2H4, ethylene)", "ωB97M-V": 1.24, "PBE0-D3(BJ)": 1.32, "r²SCAN-D4": 1.37, "B2GP-PLYP-D3(BJ)": 1.64}, {"member": "e⁻ + Rh(EtCp)(CO) → Rh(EtCp)⁻ + CO (L = CO, carbonyl)", "note": "The triplet of Rh(EtCp)(CO) lies too close to its singlet to be sure of its spin.", "ωB97M-V": 1.27, "PBE0-D3(BJ)": 1.49, "r²SCAN-D4": 1.64, "B2GP-PLYP-D3(BJ)": 1.8}], "agreement": {"margin": 0.05, "all methods": {"on_each_member's_sign": {"agree": 3, "disagree": 0}, "on_each_pair's_order": {"agree": 2, "disagree": 0, "too_close_to_tell": 1}}, "PBE0-D3(BJ) against ωB97M-V": {"on_each_member's_sign": {"agree": 3, "disagree": 0}, "on_each_pair's_order": {"agree": 2, "disagree": 0, "too_close_to_tell": 1}, "mean_difference": 0.137, "mean_absolute_difference_as_percent_of_the_mean_size": 7.5, "mean_absolute_difference_in_changes_between_members_as_percent_of_their_mean_size": 8.2}, "r²SCAN-D4 against ωB97M-V": {"on_each_member's_sign": {"agree": 3, "disagree": 0}, "on_each_pair's_order": {"agree": 2, "disagree": 0, "too_close_to_tell": 1}, "mean_difference": 0.243, "mean_absolute_difference_as_percent_of_the_mean_size": 13.4, "mean_absolute_difference_in_changes_between_members_as_percent_of_their_mean_size": 14.0}, "B2GP-PLYP-D3(BJ) against ωB97M-V": {"on_each_member's_sign": {"agree": 3, "disagree": 0}, "on_each_pair's_order": {"agree": 2, "disagree": 0, "too_close_to_tell": 1}, "mean_difference": 0.547, "mean_absolute_difference_as_percent_of_the_mean_size": 30.0, "mean_absolute_difference_in_changes_between_members_as_percent_of_their_mean_size": 18.1}}}]}